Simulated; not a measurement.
{"formula": "Zn4In", "space_group": "Cmcm", "property": "Bader charges", "method": {"name": "r²SCAN, with Bader's analysis of the density", "program": "our DFT code", "known_error": "In our tests on over 100 crystals, our DFT code's and VASP's mean charges of an element differed by 0.01 e in the median, and by about 0.3 e at most, in perchlorates, where our DFT code's match a calculation with all the electrons."}, "notes": ["Sites are numbered by element in the order of the structure's list, and are given only where an element's atoms differ by 0.05 e or more.", "A Bader charge is not an oxidation state: in a salt it's usually smaller, and in an alloy it also counts how the atoms share the space.", "Our own script averages the atoms' charges, and gives any maximum of the density on a bond between two like atoms of a non-metal or metalloid to those atoms.", "Electrons between the atoms, as in an electride, count as an atom's unless the density has a maximum there."], "structure": {"cell": {"a": 3.013, "b": 14.196, "c": 7.868}, "sites": [["Zn", "4a", 0, 0, 0], ["Zn", "4c", 0, 0.4282, 0.25], ["Zn", "8f", 0, 0.1866, 0.5716], ["In", "4c", 0, 0.63, 0.25]], "relaxed_in": "r²SCAN", "starting_structure": "a calculated one from the Alexandria database"}, "values": {"mean_charges_e": {"Zn": -0.03, "In": 0.14}, "charges_of_unlike_sites_e": {"Zn1": -0.01, "Zn2": -0.06, "Zn3": -0.03}, "mean_basin_volumes_Å3": {"Zn": 15.7, "In": 21.4}}, "ground_state": {"method": "r²SCAN", "program": "our DFT code", "energy_above_hull_meV_per_atom": 69, "magnetic_order": "none"}, "run_times": {"this_property": ["Our DFT code, r²SCAN single point with Bader charges (10 atoms, 540 k-points): 42 s on 4 vCPUs (AMD EPYC)."]}}